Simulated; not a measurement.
{"formula": "YNi2RuGa4", "space_group": "R-3m", "property": "orbital make-up of the electronic states", "method": {"name": "r²SCAN, with Löwdin's projections of the states", "program": "our DFT code", "known_error": "In our tests on 61 crystals, our DFT code and VASP agreed within 0.05 eV on a centre and 1 point on a share nine times in ten, but another choice of orbitals often changes a share by 10 to 60% of itself, and typically moves a centre by 0.1 eV, or by 0.3 for an early metal's d and 0.7 for a metal's p."}, "notes": ["Our DFT code projects the states on free atoms' orbitals, made orthogonal by Löwdin's method, and our own script averages over energy, so counts and shares are approximate.", "A shell's centre is the mean energy of the middle 80% of its filled states, over all its element's atoms, and its marks are the means around their 10% and 90% points. Its count includes its share of the bonds, so a formally empty shell has one too.", "Energies are from the Fermi level, and states are counted down to −12 eV, or −17 for Y 4d, Ga 4s and Ga 4p. A shell may have gaps between its marks, so its centre is a mean and needn't be a level. Weight in a distant band can pull a mark far out, and the centre too.", "Densities of states are of both spins, and are converged to about 5%, except beside narrow peaks and in dips. Those at the Fermi level are averaged over about 0.1 eV, so beside a steep edge they take in its tail.", "The rest of the states lies in shells that aren't named, such as most elements' outer s, or in no orbital, as between the atoms. Most metals' empty p shells aren't projected on, so their neighbours' counts and shares take in part of that weight.", "The d shell of Y is wide enough to take in part of the neighbours' states, so its weight in the filled states and at the Fermi level can be too high."], "structure": {"cell": {"a": 4.056, "c": 26.279}, "sites": [["Y", "3a", 0, 0, 0], ["Ni", "6c", 0, 0, 0.2321], ["Ru", "3b", 0, 0, 0.5], ["Ga", "6c", 0, 0, 0.13], ["Ga", "6c", 0, 0, 0.4028]], "relaxed_in": "r²SCAN", "starting_structure": "a calculated one from the Alexandria database"}, "values": {"filled_shells": {"Y 4d": {"electrons_per_atom": 2.1, "centre_eV": -2.17, "lower_mark_eV": -6.4, "upper_mark_eV": -0.4}, "Ni 3d": {"electrons_per_atom": 8.9, "centre_eV": -2.11, "lower_mark_eV": -3.5, "upper_mark_eV": -1.1}, "Ru 4d": {"electrons_per_atom": 7.6, "centre_eV": -2.63, "lower_mark_eV": -5.7, "upper_mark_eV": -0.9}, "Ga 4s": {"electrons_per_atom": 1.1, "centre_eV": -7.18, "lower_mark_eV": -9.9, "upper_mark_eV": -3.2}, "Ga 4p": {"electrons_per_atom": 2.2, "centre_eV": -3.71, "lower_mark_eV": -8.2, "upper_mark_eV": -1.0}}, "states_at_the_fermi_level_per_eV_per_atom": 0.42, "mean_states_per_eV_per_atom_in_ranges_from_the_fermi_level": {"−1.5 to 0 eV": 0.67, "−0.3 to 0 eV": 0.41, "0 to 0.3 eV": 0.48, "0 to 1.5 eV": 0.44}, "shares_at_the_fermi_level_percent": {"Ni 3d": 28, "Ga 4p": 28, "Ru 4d": 20, "Y 4d": 16, "Ga 4s": 4, "the rest": 5}, "states_at_the_fermi_level_per_eV_per_atom_of_its_element": {"Y 4d": 0.52, "Ni 3d": 0.46, "Ru 4d": 0.66, "Ga 4s": 0.032, "Ga 4p": 0.23}}, "ground_state": {"method": "r²SCAN", "program": "our DFT code", "energy_above_hull_meV_per_atom": 77, "magnetic_order": "none"}, "notes_on_the_results": {"notes": ["Within 1.5 eV of the Fermi level the density of states, per eV and atom and averaged over about 0.1 eV, is highest (1.26) at the lower end of that range. Within 1.5 eV of the Fermi level it is lowest (0.29) at the upper end of that range."]}, "run_times": {"this_property": ["Our DFT code, r²SCAN single point with density of states (8 atoms, 10×10×10 k-mesh, 19×19×19 k-mesh for the density of states): 19 s on 16 vCPUs (AMD EPYC)."]}}